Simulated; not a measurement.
{"formula": "BaPbP2O7", "space_group": "Pnma", "property": "electronic permittivity and Born charges", "method": {"name": "HSE06 perturbation theory, with the ions held, on the structure from r²SCAN", "program": "dft", "known_error": "In our tests of HSE06 on 19 crystals without moments, the electronic permittivity was typically 2% from the measured one, and at worst 35% too low."}, "notes": ["The indices and the reflectance, at normal incidence, hold well below the gap and above the vibrations, and the polarisability is by Clausius and Mossotti's relation. A single permittivity is a mean over directions, and the single index and the reflectance follow from the mean electronic permittivity. The principal indices are listed lowest first, and the birefringence is their spread.", "Tensors have x along a and y in the plane of a and b, and a Born tensor is that of the atom at its site's listed position, with a row for each direction of the field. An element's sites are numbered in the structure's order.", "The values leave out spin–orbit coupling.", "The remaining notes are on the crystal's structure and ground state.", "The gap in r²SCAN is typically 20 to 30% too narrow, by our tests.", "With spin–orbit coupling a gap in r²SCAN is usually too narrow, so it needn't be nearer the real one than the gap without."], "caution": "Some of these results are doubtful; see the notes after them.", "structure": {"cell": {"a": 9.132, "b": 5.63, "c": 13.458}, "sites": [["Ba", "4c", 0.1582, 0.25, 0.2397], ["Pb", "4c", 0.1367, 0.25, 0.9116], ["P", "4c", 0.0429, 0.25, 0.6799], ["P", "4c", 0.2827, 0.25, 0.5342], ["O", "4c", 0.1142, 0.25, 0.5704], ["O", "4c", 0.2768, 0.25, 0.4217], ["O", "4c", 0.3785, 0.25, 0.8366], ["O", "8d", 0.0931, 0.0277, 0.735], ["O", "8d", 0.1434, 0.5261, 0.0742]], "relaxed_in": "r²SCAN", "starting_structure": "a calculated one from the Materials Project"}, "values": {"electronic_permittivity": 2.9, "refractive_index": 1.7, "principal_refractive_indices": [1.701, 1.702, 1.708], "birefringence": 0.007, "reflectance_below_the_gap": 0.068, "electronic_polarisability_Å3_per_formula_unit": 16.0, "electronic_permittivity_tensor": [[2.9, 0, 0], [0, 2.89, 0], [0, 0, 2.92]], "born_charges_e": [{"site": "Ba", "mean": 2.78, "tensor": [[2.65, 0, 0.23], [0, 2.98, 0], [0.31, 0, 2.7]]}, {"site": "Pb", "mean": 3.24, "tensor": [[3.13, 0, -0.38], [0, 3.13, 0], [-0.47, 0, 3.46]]}, {"site": "P1", "mean": 3.58, "tensor": [[4.15, 0, -0.69], [0, 2.85, 0], [0.22, 0, 3.72]]}, {"site": "P2", "mean": 3.38, "tensor": [[3.61, 0, -0.05], [0, 3.28, 0], [-0.96, 0, 3.24]]}, {"site": "O1", "mean": -1.85, "tensor": [[-2.54, 0, 1.28], [0, -0.8, 0], [1.3, 0, -2.23]]}, {"site": "O2", "mean": -1.81, "tensor": [[-1.09, 0, -0.17], [0, -1.87, 0], [-0.2, 0, -2.48]]}, {"site": "O3", "mean": -1.94, "tensor": [[-3.37, 0, 0.6], [0, -1.21, 0], [0.72, 0, -1.24]]}, {"site": "O4", "mean": -1.83, "tensor": [[-1.7, 0.21, -0.12], [0.18, -1.94, 0.11], [-0.27, 0.36, -1.84]]}, {"site": "O5", "mean": -1.85, "tensor": [[-1.57, -0.3, 0.17], [-0.2, -2.24, 0.12], [0, -0.03, -1.75]]}]}, "ground_state": {"method": "r²SCAN", "program": "dft", "energy_above_hull_meV_per_atom": 0, "magnetic_order": "none"}, "notes_on_the_results": {"notes": ["The structure's stability wasn't tested in HSE06. In r²SCAN a vibration at Γ is imaginary, at 43i cm⁻¹.", "The remaining notes are on the crystal's structure and ground state.", "The ground state's band edges weren't searched for again with spin–orbit coupling, so its gap with that may be too wide."]}, "run_times": {"this_property": ["HSE06 single point (44 atoms, 4 k-points): 17 s on 16 vCPUs (Intel Xeon).", "HSE06 DFPT permittivity and Born charges with their ground state (44 atoms, 4 k-points, further k-points of its own for the field's response): 3.7 min on 16 vCPUs (Intel Xeon).", "Together these used 64 vCPU-minutes."]}}